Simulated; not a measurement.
{"formula": "CeSi2P6", "space_group": "Cmc2_1", "property": "magnetic ground state among collinear orders", "method": {"name": "r²SCAN", "program": "dft", "known_error": "On compounds of Ce, Yb and the actinides in our tests, it told rightly whether a magnet has a net moment or is an antiferromagnet in 29 of 41, and gave moments to 30 of 43 that have no magnetic order. Its competing phases and elements may have used any of our builds. Put on one zero, their energies agreed within 0.13 meV per atom in nine of ten, but about one magnetic run in fifty ended in another state."}, "notes": ["The moments are spins alone, and a site's is that within a sphere whose radius is about 0.4 of its atom's shortest bond.", "A label such as Ce1 counts that element's sites, in the structure's order.", "r²SCAN leaves the 4f electron of trivalent Ce at the Fermi level, which can make an insulator a metal. A partly filled 4f shell has several states in r²SCAN, and a calculation can end in one that is up to 0.1 eV per atom above the lowest.", "In our tests on intermetallic compounds and pnictides of trivalent Ce, HSE06 narrowed the gap in over a third, and widened it in most others. So the gap in r²SCAN can be too wide as well as too narrow.", "The moment on Ce is the spin alone, without the orbital moment, which opposes the spin and is usually larger."], "caution": "Some of these results are doubtful; see the notes after them.", "structure": {"cell": {"a": 10.159, "b": 28.215, "c": 10.396}, "sites": [["Ce", "4a", 0, 0.041, 0], ["Ce", "4a", 0, 0.2342, 0.4614], ["Ce", "4a", 0, 0.3098, 0.9803], ["Ce", "4a", 0, 0.4191, 0.5747], ["Si", "8b", 0.1605, 0.0807, 0.3982], ["Si", "8b", 0.1705, 0.4338, 0.2171], ["Si", "8b", 0.171, 0.1783, 0.191], ["Si", "8b", 0.1771, 0.1649, 0.857], ["P", "4a", 0, 0.0427, 0.2966], ["P", "4a", 0, 0.0773, 0.7201], ["P", "4a", 0, 0.1558, 0.7226], ["P", "4a", 0, 0.2271, 0.1747], ["P", "4a", 0, 0.3186, 0.7003], ["P", "4a", 0, 0.3454, 0.3685], ["P", "4a", 0, 0.4249, 0.9371], ["P", "4a", 0, 0.4689, 0.1131], ["P", "8b", 0.1532, 0.0472, 0.5971], ["P", "8b", 0.1547, 0.3544, 0.2224], ["P", "8b", 0.1598, 0.4576, 0.8228], ["P", "8b", 0.1641, 0.2674, 0.6895], ["P", "8b", 0.1996, 0.4709, 0.4034], ["P", "8b", 0.2022, 0.1565, 0.3985], ["P", "8b", 0.2045, 0.1225, 0.0391], ["P", "8b", 0.2065, 0.242, 0.8866]], "relaxed_in": "r²SCAN", "starting_structure": "a calculated one from the Open Quantum Materials Database"}, "values": {"magnetic_order": "ferromagnetic", "kind_of_order_is_decided_in_this_method": false, "net_moment_μB_per_formula_unit": 1.0, "magnetisation_T": 0.063, "site_moments_μB": {"Ce1": 0.99, "Ce2": 0.97, "Ce3": 1.0, "Ce4": 0.98}}, "ground_state": {"method": "r²SCAN", "program": "dft", "energy_above_hull_meV_per_atom": 0}, "notes_on_the_results": {"notes": ["By their coarse meshes of k-points, the list's energies can be several meV off.", "The magnetic order is undecided, since the lowest states are too close to rank with confidence. One of them has opposed spins and no net moment, and the values are for another.", "This is the lowest state found from 59 collinear starts. The list's distances and energies, per Ce, are from rougher runs with fewer k-points, on the structure relaxed from parallel spins. With the two compared states relaxed and with the full k-points, the lowest of them no longer lies lower. The list leaves out further states, from −2.3 up."]}}